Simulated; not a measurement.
{"formula": "Ge2TeS2", "space_group": "Cc", "property": "orbital make-up of the electronic states", "method": {"name": "r²SCAN+rVV10, with Löwdin's projections of the states", "program": "our DFT code", "known_error": "In our tests on 61 crystals, our DFT code and VASP agreed within 0.05 eV on a centre and 1 point on a share nine times in ten, but another choice of orbitals often changes a share by 10 to 60% of itself, and typically moves a centre by 0.1 eV, or by 0.3 for an early metal's d and 0.7 for a metal's p."}, "notes": ["Our DFT code projects the states on free atoms' orbitals, made orthogonal by Löwdin's method, and our own script averages over energy, so counts and shares are approximate.", "A shell's centre is the mean energy of the middle 80% of its filled states, over all its element's atoms, and its marks are the means around their 10% and 90% points. Its count includes its share of the bonds, so a formally empty shell has one too.", "Energies are from the valence-band top, and states are counted down to −17 eV. A shell may have gaps between its marks, so its centre is a mean and needn't be a level. Weight in a distant band can pull a mark far out, and the centre too.", "The shares of the highest filled and the lowest empty state are means over any states that are degenerate with them. Those within 0.3 eV can differ, since a flatter band nearby can outweigh that state.", "The rest of the states lies in shells that aren't named, such as most elements' outer s, or in no orbital, as between the atoms.", "These states are calculated without spin–orbit coupling, which would split Te 5p.", "The remaining notes are on the crystal's structure and ground state.", "The gap in r²SCAN+rVV10 is typically 20 to 30% too narrow, by our tests."], "values": {"filled_shells": {"Ge 4s": {"electrons_per_atom": 1.5, "centre_eV": -7.93, "lower_mark_eV": -14.1, "upper_mark_eV": -1.6}, "Ge 4p": {"electrons_per_atom": 2.1, "centre_eV": null, "lower_mark_eV": null, "upper_mark_eV": -1.3}, "Te 5s": {"electrons_per_atom": 1.8, "centre_eV": -10.59, "lower_mark_eV": -11.8, "upper_mark_eV": -5.3}, "Te 5p": {"electrons_per_atom": 4.1, "centre_eV": -2.06, "lower_mark_eV": -5.6, "upper_mark_eV": -0.6}, "S 3p": {"electrons_per_atom": 4.4, "centre_eV": -2.89, "lower_mark_eV": -6.6, "upper_mark_eV": -0.7}}, "shares_within_0.3_eV_of_the_valence_band_top_percent": {"S 3p": 49, "Te 5p": 24, "Ge 4p": 12, "Ge 4s": 11, "Te 5s": 1, "the rest": 2}, "shares_within_0.3_eV_of_the_conduction_band_bottom_percent": {"Ge 4s": 27, "S 3p": 27, "Te 5p": 26, "Ge 4p": 14, "Te 5s": 1, "the rest": 6}, "shares_of_the_highest_filled_state_percent": {"S 3p": 36, "Te 5p": 36, "Ge 4s": 13, "Ge 4p": 12, "Te 5s": 1, "the rest": 2}, "shares_of_the_lowest_empty_state_percent": {"Ge 4s": 25, "S 3p": 25, "Te 5p": 25, "Ge 4p": 18, "the rest": 6}}, "structure": {"cell": {"a": 9.668, "b": 14.206, "c": 6.706, "beta": 135.03}, "sites": [["Ge", "4a", 0, 0.0596, 0], ["Ge", "4a", 0.229, 0.2313, 0.1463], ["Te", "4a", 0.3291, 0.4151, -0.0218], ["S", "4a", 0.3203, 0.0742, 0.2941], ["S", "4a", 0.4578, 0.2965, 0.6099]], "relaxed_in": "r²SCAN+rVV10", "starting_structure": "a calculated one from the Alexandria database"}, "ground_state": {"method": "r²SCAN+rVV10", "program": "our DFT code", "energy_above_hull_meV_per_atom": 159, "magnetic_order": "none"}, "notes_on_the_results": {"notes": ["Part of Ge 4p lies far down, among the s bands, which pull its lower mark down to −12.9 eV, and can pull its centre too, which comes out at −4.84 eV, so neither is given as a value."]}, "run_times": {"this_property": ["Our DFT code, r²SCAN+rVV10 single point with density of states (10 atoms, 4×4×4 k-mesh, 9×9×9 k-mesh for the density of states): 41 s on 16 vCPUs (AMD EPYC)."]}}